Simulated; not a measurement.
{"material": "Na(110) on Y₂Si₂O₇(110) (thortveitite structure)", "family": "metal films on ceramics with which they would react", "design": {"metal": "Na(110)", "substrate": "Y2Si2O7(110)"}, "interface": "Na(110) on Y₂Si₂O₇(110) (thortveitite structure)", "metal_structure": "bcc", "model": "A clean film on a clean face, at 0 K. It is strained to a common cell with at least six of its atoms to a layer, and never to a smaller one or a multiple of that, even where the two lattices match, so it usually meets the face at many different sites. The work of adhesion is the work to part them, or twice the metal's surface energy if that is less. The contact angle follows from it by the Young–Dupré equation.", "method": "r²SCAN+rVV10 with PAW at 450 eV, in the DFT code. The learned potential PET-MAD searched for the face's reconstruction and the film's placing, and DFT relaxed the lowest that it found, with the ceramic's lower half held and the film's outer layers rigid. There is no dipole correction. Each material's crystal and surface energy, and an insulator's band edges, were calculated once beforehand, and aren't among this design's timed runs.", "check_against_measurements": {"summary": "This method failed its check. On 45 pairs that would react, changes in the work of adhesion were 1.3 J/m² from those of liquid drops, mostly read at second hand, where 0.45 was allowed and predicting none gives 0.94. Under half of the large changes had the right sign. The drops' works were divided by 0.78, for temperature. A real drop lies on the products of its reaction, while this film lies on the unreacted crystal. The angle was not scored, and the height and any barrier are unchecked.", "properties": {}}, "known_limit": "The work to part is the strained film's, while the metal's surface energy is the unstrained one. The contact angle, the cap on the work of adhesion and any interface energy therefore mix the two, and may be biased where the strain changes the film's area by over 5%, as it does in this cell. The size of that bias wasn't calculated.", "work_of_adhesion_J_per_m2": 0.53, "work_to_part_J_per_m2": 0.57, "work_to_part_before_sides_relax_J_per_m2": 0.68, "work_to_part_by_PET_MAD_J_per_m2": 0.6, "given_back_as_sides_relax_J_per_m2": {"film": 0.04, "ceramic": 0.07}, "contact_angle_degrees": 0, "metal_surface_energy_J_per_m2": 0.26, "ceramic_surface_energy_mean_of_both_faces_J_per_m2": 1.31, "first_layer_above_highest_ceramic_atom_angstrom": 2.06, "first_layer_to_nearest_ceramic_atom": {"Na–O": {"least_angstrom": 2.32, "mean_angstrom": 2.48, "film_atoms": 9, "film_atoms_near_the_least": 7, "near_means_within_angstrom": 0.35}, "Na–Y": {"least_angstrom": 3.38, "mean_angstrom": 3.49, "film_atoms": 9, "film_atoms_near_the_least": 9, "near_means_within_angstrom": 0.35}, "Na–Si": {"least_angstrom": 3.41, "mean_angstrom": 3.64, "film_atoms": 9, "film_atoms_near_the_least": 7, "near_means_within_angstrom": 0.35}}, "in_the_top_angstrom_of_a_cell_of_the_bare_face": "2 O, 1 Y and 1 Si", "area_angstrom2": 105.7, "film_principal_strains": [-0.0077, -0.0549], "angle_as_laid_between_film_shortest_in_plane_bond_and_face_shortest_repeat_degrees": 46.0, "k_mesh": [5, 2, 1], "electron_barrier_with_HSE06_edges_eV": 1.16, "ceramic_HSE06_gap_on_its_mesh_eV": 6.62, "barrier_range_over_the_middle_atoms_eV": 0.27, "barrier_definition": "The bulk's HSE06 conduction edge, lined up on the electrostatic potential at the slab's middle atoms, less the slab's r²SCAN+rVV10 Fermi level. The range is the span of those atoms' line-ups. That span is between single sites of a thin, relaxed slab, and isn't the mean's error. In 173 test designs the innermost atoms alone moved the mean by at most about 0.25 eV.", "bulk_HSE06_and_r2SCAN_edges_seconds_on_16_CPUs": 20, "crystals": ["Y₂Si₂O₇ is indexed in C2/m, with a = 6.875 Å, b = 8.963 Å, c = 4.717 Å, β = 101.7°, as DFT relaxed it. It started from the Crystallography Open Database's entry 2013549, which PET-MAD relaxed first."], "structure_relaxed_by_PET_MAD": {"cell_angstrom": [[-0.699, 5.605, 0.0], [-18.868, 0.0, 0.0], [0.0, 0.0, 31.83]], "elements": ["O", "O", "O", "O", "O", "O", "O", "O", "Y", "Y", "Y", "Y", "Si", "Si", "Si", "Si", "O", "O", "O", "O", "O", "O", "O", "O", "O", "O", "O", "O", "Si", "Si", "Si", "Si", "Y", "Y", "Y", "Y", "O", "O", "O", "O", "O", "O", "O", "O", "O", "O", "O", "O", "O", "O", "O", "O", "Y", "Y", "Y", "Y", "Si", "Si", "Si", "Si", "O", "O", "O", "O", "O", "O", "O", "O", "O", "O", "O", "O", "Si", "Si", "Si", "Si", "Y", "Y", "Y", "Y", "O", "O", "O", "O", "O", "O", "O", "O", "Na", "Na", "Na", "Na", "Na", "Na", "Na", "Na", "Na", "Na", "Na", "Na", "Na", "Na", "Na", "Na", "Na", "Na", "Na", "Na", "Na", "Na", "Na", "Na", "Na", "Na", "Na", "Na", "Na", "Na", "Na", "Na", "Na", "Na", "Na", "Na"], "positions_angstrom": [[-12.356, 3.027, 5.726], [-7.64, 3.027, 5.726], [-2.923, 3.027, 5.726], [-17.073, 3.027, 5.726], [-9.166, 0.73, 5.5], [-4.449, 0.73, 5.5], [-18.6, 0.73, 5.5], [-13.883, 0.73, 5.5], [-11.384, 4.925, 6.073], [-6.667, 4.925, 6.073], [-1.95, 4.925, 6.073], [-16.101, 4.925, 6.073], [-13.034, 1.747, 6.428], [-8.317, 1.747, 6.428], [-3.6, 1.747, 6.428], [-17.751, 1.747, 6.428], [-11.913, 0.748, 7.148], [-7.196, 0.748, 7.148], [-2.479, 0.748, 7.148], [-16.63, 0.748, 7.148], [-13.953, 2.3, 7.691], [-9.236, 2.3, 7.691], [-4.519, 2.3, 7.691], [-18.67, 2.3, 7.691], [-10.73, 4.511, 8.093], [-6.013, 4.511, 8.093], [-1.296, 4.511, 8.093], [-15.447, 4.511, 8.093], [-9.861, 3.315, 8.805], [-5.144, 3.315, 8.805], [-0.427, 3.315, 8.805], [-14.578, 3.315, 8.805], [-11.519, 0.303, 9.303], [-6.802, 0.303, 9.303], [-2.085, 0.303, 9.303], [-16.236, 0.303, 9.303], [-13.405, 4.018, 9.692], [-8.688, 4.018, 9.692], [-3.972, 4.018, 9.692], [-18.122, 4.018, 9.692], [-10.81, 2.366, 9.723], [-6.093, 2.366, 9.723], [-1.376, 2.366, 9.723], [-15.527, 2.366, 9.723], [-12.933, 1.027, 10.946], [-8.224, 1.036, 10.941], [-3.516, 1.03, 10.963], [-17.644, 1.028, 10.932], [-11.094, 5.04, 11.078], [-6.374, 5.032, 11.084], [-1.661, 5.058, 11.102], [-15.81, 5.041, 11.081], [-12.236, 3.106, 11.351], [-7.511, 3.106, 11.361], [-2.795, 3.104, 11.353], [-16.946, 3.104, 11.364], [-13.871, 0.091, 11.886], [-9.16, 0.098, 11.881], [-4.444, 0.084, 11.907], [-18.572, 0.099, 11.889], [-13.707, 4.488, 12.588], [-8.982, 4.511, 12.591], [-4.263, 4.49, 12.606], [-18.41, 4.493, 12.588], [-9.723, 1.092, 13.054], [-5.043, 1.043, 13.092], [-0.207, 1.127, 13.061], [-14.418, 1.09, 13.059], [-11.677, 2.806, 13.546], [-7.002, 2.749, 13.582], [-2.3, 2.659, 13.524], [-16.367, 2.784, 13.572], [-10.643, 1.729, 14.252], [-5.928, 1.712, 14.301], [-1.179, 1.688, 14.26], [-15.329, 1.706, 14.277], [-13.004, 4.174, 14.597], [-8.3, 4.185, 14.598], [-3.517, 4.112, 14.597], [-17.712, 4.148, 14.604], [-14.371, 2.563, 15.288], [-9.7, 2.604, 15.256], [-4.98, 2.624, 15.25], [-0.344, 2.685, 15.238], [-11.467, 0.541, 14.982], [-6.713, 0.528, 15.108], [-1.849, 0.419, 15.014], [-16.127, 0.498, 15.006], [-15.792, 9.198, 17.402], [-17.434, 6.327, 17.279], [-20.024, 8.793, 17.507], [-21.503, 5.883, 17.384], [-24.071, 8.17, 17.515], [-25.472, 5.115, 17.426], [-27.935, 7.074, 16.801], [-29.457, 3.922, 17.418], [-13.485, 6.84, 16.82], [-12.94, 4.031, 20.243], [-15.33, 6.543, 20.298], [-17.797, 9.052, 20.343], [-19.484, 5.969, 20.387], [-21.949, 8.463, 20.436], [-23.604, 5.362, 20.391], [-26.119, 7.804, 20.357], [-27.696, 4.692, 20.347], [-30.126, 7.116, 20.23], [-15.739, 9.364, 23.354], [-17.447, 6.251, 23.354], [-19.854, 8.742, 23.354], [-21.562, 5.628, 23.354], [-23.969, 8.119, 23.354], [-25.677, 5.005, 23.354], [-28.084, 7.496, 23.354], [-29.792, 4.382, 23.354], [-13.332, 6.873, 23.354], [-12.982, 4.071, 26.33], [-15.389, 6.562, 26.33], [-17.797, 9.053, 26.33], [-19.504, 5.939, 26.33], [-21.912, 8.43, 26.33], [-23.62, 5.317, 26.33], [-26.027, 7.808, 26.33], [-27.735, 4.694, 26.33], [-30.142, 7.185, 26.33]]}, "structure_relaxed_by_DFT": {"cell_angstrom": [[-0.699, 5.605, 0.0], [-18.868, 0.0, 0.0], [0.0, 0.0, 31.83]], "elements": ["O", "O", "O", "O", "O", "O", "O", "O", "Y", "Y", "Y", "Y", "Si", "Si", "Si", "Si", "O", "O", "O", "O", "O", "O", "O", "O", "O", "O", "O", "O", "Si", "Si", "Si", "Si", "Y", "Y", "Y", "Y", "O", "O", "O", "O", "O", "O", "O", "O", "O", "O", "O", "O", "O", "O", "O", "O", "Y", "Y", "Y", "Y", "Si", "Si", "Si", "Si", "O", "O", "O", "O", "O", "O", "O", "O", "O", "O", "O", "O", "Si", "Si", "Si", "Si", "Y", "Y", "Y", "Y", "O", "O", "O", "O", "O", "O", "O", "O", "Na", "Na", "Na", "Na", "Na", "Na", "Na", "Na", "Na", "Na", "Na", "Na", "Na", "Na", "Na", "Na", "Na", "Na", "Na", "Na", "Na", "Na", "Na", "Na", "Na", "Na", "Na", "Na", "Na", "Na", "Na", "Na", "Na", "Na", "Na", "Na"], "positions_angstrom": [[-12.356, 3.027, 5.726], [-7.64, 3.027, 5.726], [-2.923, 3.027, 5.726], [-17.073, 3.027, 5.726], [-9.166, 0.73, 5.5], [-4.449, 0.73, 5.5], [-18.6, 0.73, 5.5], [-13.883, 0.73, 5.5], [-11.384, 4.925, 6.073], [-6.667, 4.925, 6.073], [-1.95, 4.925, 6.073], [-16.101, 4.925, 6.073], [-13.034, 1.747, 6.428], [-8.317, 1.747, 6.428], [-3.6, 1.747, 6.428], [-17.751, 1.747, 6.428], [-11.913, 0.748, 7.148], [-7.196, 0.748, 7.148], [-2.479, 0.748, 7.148], [-16.63, 0.748, 7.148], [-13.953, 2.3, 7.691], [-9.236, 2.3, 7.691], [-4.519, 2.3, 7.691], [-18.67, 2.3, 7.691], [-10.73, 4.511, 8.093], [-6.013, 4.511, 8.093], [-1.296, 4.511, 8.093], [-15.447, 4.511, 8.093], [-9.861, 3.315, 8.805], [-5.144, 3.315, 8.805], [-0.427, 3.315, 8.805], [-14.578, 3.315, 8.805], [-11.519, 0.303, 9.303], [-6.802, 0.303, 9.303], [-2.085, 0.303, 9.303], [-16.236, 0.303, 9.303], [-13.405, 4.018, 9.692], [-8.688, 4.018, 9.692], [-3.972, 4.018, 9.692], [-18.122, 4.018, 9.692], [-10.81, 2.366, 9.723], [-6.093, 2.366, 9.723], [-1.376, 2.366, 9.723], [-15.527, 2.366, 9.723], [-12.946, 1.021, 10.904], [-8.234, 1.029, 10.893], [-3.526, 1.026, 10.921], [-17.656, 1.026, 10.864], [-11.09, 5.027, 11.042], [-6.372, 5.02, 11.044], [-1.662, 5.053, 11.07], [-15.813, 5.032, 11.056], [-12.245, 3.104, 11.366], [-7.521, 3.102, 11.377], [-2.8, 3.102, 11.368], [-16.961, 3.102, 11.379], [-13.876, 0.09, 11.868], [-9.162, 0.096, 11.854], [-4.451, 0.083, 11.878], [-18.577, 0.117, 11.854], [-13.705, 4.498, 12.568], [-8.979, 4.521, 12.569], [-4.266, 4.498, 12.577], [-18.417, 4.529, 12.576], [-9.744, 1.124, 12.984], [-5.069, 1.063, 13.03], [-0.221, 1.226, 12.95], [-14.436, 1.122, 13.006], [-11.67, 2.837, 13.512], [-7.013, 2.767, 13.543], [-2.321, 2.683, 13.512], [-16.363, 2.822, 13.534], [-10.65, 1.74, 14.21], [-5.949, 1.716, 14.26], [-1.172, 1.714, 14.209], [-15.337, 1.731, 14.244], [-13.005, 4.183, 14.616], [-8.316, 4.19, 14.617], [-3.543, 4.131, 14.609], [-17.706, 4.174, 14.619], [-14.374, 2.566, 15.253], [-9.692, 2.578, 15.214], [-4.99, 2.613, 15.199], [-0.33, 2.689, 15.189], [-11.5, 0.569, 14.922], [-6.741, 0.544, 15.057], [-1.803, 0.418, 14.935], [-16.168, 0.548, 14.961], [-15.699, 9.167, 17.443], [-17.323, 6.313, 17.298], [-19.978, 8.752, 17.487], [-21.464, 5.89, 17.34], [-24.137, 8.157, 17.476], [-25.526, 5.142, 17.528], [-27.988, 7.087, 16.843], [-29.488, 3.949, 17.541], [-13.406, 6.826, 16.88], [-12.935, 4.021, 20.228], [-15.319, 6.532, 20.318], [-17.79, 9.049, 20.297], [-19.473, 5.966, 20.344], [-21.948, 8.462, 20.376], [-23.574, 5.368, 20.361], [-26.127, 7.806, 20.329], [-27.684, 4.688, 20.348], [-30.127, 7.091, 20.245], [-15.739, 9.365, 23.344], [-17.447, 6.251, 23.344], [-19.854, 8.742, 23.344], [-21.562, 5.628, 23.344], [-23.969, 8.119, 23.344], [-25.677, 5.006, 23.344], [-28.084, 7.496, 23.344], [-29.792, 4.383, 23.344], [-13.332, 6.874, 23.344], [-12.982, 4.071, 26.32], [-15.389, 6.562, 26.32], [-17.796, 9.053, 26.32], [-19.504, 5.94, 26.32], [-21.911, 8.431, 26.32], [-23.619, 5.317, 26.32], [-26.026, 7.808, 26.32], [-27.734, 4.694, 26.32], [-30.142, 7.185, 26.32]]}, "work_of_adhesion_is_capped": "The calculated work to part is larger than the metal's own work of cohesion, so the work of adhesion is the latter. The work to part is the interface's, and a margin of under about 0.1 J/m² doesn't settle which would break first.", "notes_on_the_results": {"warnings": ["By PET-MAD's energies of known phases, these two would react, by 0.11 eV an atom. This is their contact before any new phase has grown."]}, "run_times": ["search of a film's placings with PET-MAD (124 atoms): 92 s on 16 vCPUs (Intel Xeon).", "r²SCAN+rVV10 relaxation of a slab, 5 runs (36 to 124 atoms): 31 to 247 s each on 16 vCPUs (AMD EPYC, Intel Xeon).", "r²SCAN+rVV10 levels of a slab (124 atoms): 83 s on 16 vCPUs (AMD EPYC)."]}